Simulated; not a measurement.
{"formula": "K2SnCl6", "space_group": "P4/mnc", "property": "electric field gradients and quadrupole couplings", "method": {"name": "r²SCAN+rVV10", "program": "dft", "known_error": "In our tests on 74 crystals, 83 quadrupole couplings of various elements lay typically 10% from the measured ones, and within 25% four times in five, though small ones can be far off."}, "notes": ["The gradients are for atoms at rest. Vzz is the tensor's principal value of largest size. A coupling is the size of eQVzz/h, for the isotope's tabulated quadrupole moment Q (Stone, IAEA, INDC(NDS)-0833, 2021). A site's number counts its element's sites in the structure's order.", "Spin–orbit coupling is left out, which can move the gradients at and beside Sn. In our tests it moved some heavy elements' by next to nothing, and Bi's in Bi₂Se₃ by over half.", "The remaining notes are on the crystal's structure and ground state.", "The gap of a halide in r²SCAN+rVV10 is typically 25 to 35% too narrow, by our tests."], "structure": {"cell": {"a": 6.876, "c": 10.22}, "sites": [["K", "4d", 0, 0.5, 0.25], ["Sn", "2a", 0, 0, 0], ["Cl", "4e", 0, 0, 0.24], ["Cl", "8h", 0.2028, 0.2907, 0]], "relaxed_in": "r²SCAN+rVV10", "starting_structure": "a measured one from the Crystallography Open Database"}, "values": {"sites": {"K": {"Vzz_1e21_V_per_m2": 1.18, "asymmetry": 0.22, "isotope": "39K", "quadrupole_coupling_size_MHz": 1.71, "highest_NQR_line_MHz": 0.864}, "Sn": {"Vzz_1e21_V_per_m2": 1.61, "asymmetry": 0.0}, "Cl1": {"Vzz_1e21_V_per_m2": 14.9, "asymmetry": 0.0, "Vzz_axis": "along c (towards a neighbouring Sn)", "isotope": "35Cl", "quadrupole_coupling_size_MHz": 29.4, "highest_NQR_line_MHz": 14.7}, "Cl2": {"Vzz_1e21_V_per_m2": 16.1, "asymmetry": 0.08, "Vzz_axis": "at right angles to c (towards a neighbouring Sn)", "isotope": "35Cl", "quadrupole_coupling_size_MHz": 31.8, "highest_NQR_line_MHz": 15.9}}}, "ground_state": {"method": "r²SCAN+rVV10", "program": "dft", "energy_above_hull_meV_per_atom": 0, "magnetic_order": "none"}, "notes_on_the_results": {"notes": ["By Löwdin's projections, Cl1's p orbital along the axis of Vzz holds 1.64 electrons, and the two across it 1.94 each on average; Cl2's p orbital along the axis of Vzz holds 1.63 electrons, and the two across it 1.94 each on average. These counts move charge from anions to cations, so they compare only between sites with like neighbours, and to about 0.03 electron. In our tests such counts followed large changes of a gradient, but not always those of about 10%."]}, "run_times": {"this_property": ["r²SCAN+rVV10 single point with electric field gradients (18 atoms, 96 k-points): 27 s on 4 vCPUs (AMD EPYC).", "r²SCAN+rVV10 single point (18 atoms, 96 k-points): 42 s on 4 vCPUs (AMD EPYC).", "Together these used 4.6 vCPU-minutes."]}}